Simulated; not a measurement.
{"step": "HCHO* → HCO* + H*", "covered_by": "CH2CHCH2*, 3 in the cell, or 2.9 a nm²", "face": "Ru(0001)", "about": "Part of a network of reactions for the thermal atomic layer deposition of Ru on itself. The slab was cut from the crystal at rev-vdW-DF2's lattice (a = 2.711, c = 4.276 Å), and is 6.4 Å thick, with its lowest 50% of atoms held. In rev-vdW-DF2's tests of this slab with Cl, CO and an adatom, a finer k-mesh than the energies' moved an energy of adsorption by up to 0.01 eV (0.5%), a wider cell (where the site was the same) by 0.01 eV (0.6%), and more held layers by 0.07 eV (3.3%), where the percentages are of those energies' mean size.", "method": "Plane-wave PAW DFT in our DFT code. rev-vdW-DF2 made the structures and vibrations, from starts that learned potentials proposed, and r²SCAN+rVV10, optB88-vdW and RPBE are single points on those structures. optB88-vdW is close kin to rev-vdW-DF2, so their agreement shows little. RPBE has no dispersion, so it binds large fragments too weakly, to the slab and to each other. A star marks what is adsorbed. Energies are electronic, with no zero-point energy unless they say so. PET-MAD ran with D3 dispersion. The slab is Ru64, with its lowest 32 atoms held, in a cell of 1.02 nm² by 22.5 Å, with a dipole correction. Its k-mesh is 2×2 shifted for structures and 3×3 shifted for energies, which are extrapolated from a Gaussian smearing of 0.2 eV. Each energy had a search for lower electronic states. rev-vdW-DF2's also tested for a magnet, and the other methods have spin only where it found one. In a bond or a structure the slab's atoms are marked (s) and the layer's (l), and z is from the slab's highest atom under the layer alone. Atoms count as bonded within 1.22 times the sum of their covalent radii plus 0.1 Å, and hollows of different stacking aren't told apart. Wavenumbers are with the slab held still, so by the reduced mass the stretch of a bond to one of its atoms is too low, by up to about half where that atom is much the lighter. The layer is held still too, so the stretch of a heavy atom's bond to one of its light atoms can be several times too low. The layer's copies are spectators, and whatever the equation names is added to them. Every structure has that same count, which stay whole on the slab but are arranged anew, and its energy is taken against the layer alone, as its own search arranged it, which needn't be the lowest way. What is added can squeeze the spectators into the rest of a small cell, which can cost more than on a wide face at this coverage. Only a metal atom that is added, bare or in a complex, may bond to spectators, and not if one of its ligands is their like. Any other bond to one counts as another species, and so as another step. Whether such a layer would form, or last at a process's temperature, isn't tested here. Each reactant and product is at its lowest found, in a cell of its own with the whole layer.", "the_layer_alone_in_rev-vdW-DF2": {"copies_by_their_bonds": {"C to 1 Ru (×3)": 2, "C to 1 Ru; C to 2 Ru (×2)": 1}}, "search": "The learned potential PET-MAD began 18 scans and 40 guesses with the bonds half made, tried tops in 64 further arrangements of the spectators, and refined the lowest. DFT tried 3 of its lowest paths, and a lower one may exist. Moves between sites, of the spectators too, are taken to be faster than the step.", "known_errors": ["Against 15 barriers of small molecules on Ru, Rh, Ir and NiAl, derived from measurements (three are those of functionals that match molecular beams, one of them RPBE), the mean absolute error was 0.41 eV (46% of the mean size) in rev-vdW-DF2, 0.50 (55%) in r²SCAN+rVV10, 0.35 (39%) in optB88-vdW and 0.16 (18%) in RPBE. On average rev-vdW-DF2 put the 7 from the gas 0.56 eV (77%) too low, the 5 splittings on the surface 0.29 eV (31%) too low and the 3 recombinations 0.28 eV (22%) too high. In rev-vdW-DF2, 29 differences between them of over 0.2 eV (0.87 on average) were 58% off, and 86% had the right sign. So rev-vdW-DF2 missed our pass mark (0.2 eV and 25%, with differences under 50% off and 85% right in sign). RPBE met it. Trends between faces are barely tested. No measured case had a halogen, a precursor or a large ligand, or was on Mo or a silicide.", "That check is of clean faces. Among spectators only two values were checked, water's binding among O on Ru and CO's barrier to burning among O on Rh (with 0.44 of a layer, against the measured 0.5), and the mean absolute error was 0.18 eV (20% of the mean size) in rev-vdW-DF2, 0.33 (37%) in r²SCAN+rVV10, 0.18 (21%) in optB88-vdW and 0.27 (30%) in RPBE. These are too few for a pass.", "A lower arrangement may exist. A fragment that is no step's reactant has seldom had such a start.", "Of 161 random states and tops on covered faces, a search twice as long from another seed found one lower by over 0.1 eV for 29 (18%), by 1.12 eV at most, and only a higher one for 25. It found one for 1 of the 2 that had none.", "In 14 random cases with no spin in the narrower cells, VASP's r²SCAN+rVV10 gave the saddles' heights over their two ends within 0.008 eV of this program's on average (1.0% of their mean size), and 0.04 eV at worst."], "outcome": "The top is a saddle that was converged on DFT's forces, with a negative curvature along its mode. DFT relaxations from its two sides gave the structures before and after it. Those could stop at 0.05 eV/Å, so either may be a shelf and no true minimum.", "top_above_the_reactants_eV": {"covered": {"rev-vdW-DF2": 0.15, "r²SCAN+rVV10": 0.15, "optB88-vdW": 0.17, "RPBE": 0.18, "range": "0.03 eV, 18% of their mean size (0.02 eV without RPBE)"}, "clean": {"rev-vdW-DF2": 0.13, "r²SCAN+rVV10": 0.1, "optB88-vdW": 0.21, "RPBE": 0.14}}, "top_above_the_free_molecule_eV": {"covered": {"rev-vdW-DF2": -1.34, "r²SCAN+rVV10": -1.6, "optB88-vdW": -1.21, "RPBE": -0.23, "range": "1.37 eV, 125% of their mean size (0.39 eV without RPBE)", "signs": "agree"}, "clean": {"rev-vdW-DF2": -1.27, "r²SCAN+rVV10": -1.51, "optB88-vdW": -1.15, "RPBE": -0.45}}, "top_above_the_products_eV": {"covered": {"rev-vdW-DF2": 0.54, "r²SCAN+rVV10": 0.56, "optB88-vdW": 0.51, "RPBE": 0.43, "range": "0.13 eV, 25% of their mean size (0.05 eV without RPBE)"}}, "reaction_energy_eV": {"covered": {"rev-vdW-DF2": -0.39, "r²SCAN+rVV10": -0.41, "optB88-vdW": -0.34, "RPBE": -0.24, "range": "0.17 eV, 49% of their mean size (0.07 eV without RPBE)", "signs": "agree"}}, "rise_of_the_top_from_the_clean_face_eV": {"rev-vdW-DF2": -0.08, "r²SCAN+rVV10": -0.09, "optB88-vdW": -0.06, "RPBE": 0.21, "range": "0.30 eV, 273% of their mean size (0.03 eV without RPBE)", "signs": "differ, but only by RPBE's"}, "rates": {"about": "By transition-state theory, at kT/h over the highest in free energy of the top and the two sides, with no tunnelling, diffusion or count of equivalent paths. Where two fragments meet, a constant is per site, and is to be multiplied by both coverages. The adsorbate's atoms vibrate harmonically on a rigid slab, with imaginary modes and those under 50 cm⁻¹ raised to that, which understates the entropy of what is loosely bound. They leave out the layer's own vibrations and the entropy of its arrangements.", "°C": [200, 300, 400], "forward": {"rev-vdW-DF2_zero_point_change_to_the_top_eV": -0.09, "rev-vdW-DF2_prefactor_over_the_top_at_300_°C_per_s": "1.0e+13", "log10_rate_constant_per_s": {"rev-vdW-DF2": [12.3, 12.5, 12.6], "r²SCAN+rVV10": [12.3, 12.4, 12.6], "optB88-vdW": [12.0, 12.2, 12.4], "RPBE": [11.9, 12.2, 12.3], "range": [0.4, 0.3, 0.3], "range_without_RPBE": [0.3, 0.3, 0.2]}}, "backward": {"rev-vdW-DF2_zero_point_change_to_the_top_eV": 0.02, "rev-vdW-DF2_prefactor_over_the_top_at_300_°C_per_s": "8.3e+12", "log10_rate_constant_per_s": {"rev-vdW-DF2": [7.0, 8.1, 8.8], "r²SCAN+rVV10": [6.8, 7.9, 8.6], "optB88-vdW": [7.2, 8.3, 9.0], "RPBE": [8.2, 9.0, 9.6], "range": [1.4, 1.1, 1.0], "range_without_RPBE": [0.4, 0.4, 0.4]}}, "from_the_gas": {"about": "Of an ideal gas that is trapped at every collision, and then either leaves or takes this step, on 15 sites a nm². It assumes a free way to where the path begins, which may be a ready hole in the layer, so the real chance may be orders of magnitude lower.", "collisions_per_site_and_s_at_10_Pa": [15000.0, 13000.0, 12000.0], "log10_chance_per_collision_if_the_way_in_is_free": {"rev-vdW-DF2": [0.0, 0.0, 0.0], "r²SCAN+rVV10": [0.0, 0.0, 0.0], "optB88-vdW": [0.0, 0.0, 0.0], "RPBE": [-1.1, -1.5, -1.8], "range": [1.1, 1.5, 1.8], "range_without_RPBE": [0.0, 0.0, 0.0]}}}, "in_rev-vdW-DF2": {"apart": {"HCHO*": "C to 2 Ru; H to 1 Ru; O to 1 Ru", "HCO*": "C to 2 Ru; O to 1 Ru", "H*": "H to 3 Ru"}, "along_the_path": {"before": {"eV_against_the_top_on_the_structures_mesh": -0.14, "parting_C1–H3_Å": 1.21, "bonded": "C to 2 Ru; H to 1 Ru; O to 1 Ru"}, "top": {"eV_against_the_top_on_the_structures_mesh": 0.0, "parting_C1–H3_Å": 1.61, "bonded": "C to 2 Ru; H to 1 Ru; O to 1 Ru"}, "after": {"eV_against_the_top_on_the_structures_mesh": -0.34, "parting_C1–H3_Å": 2.71, "bonded": "C to 2 Ru; H to 3 Ru; O to 1 Ru"}}, "at_the_top": {"bonds_to_the_slab_Å": {"C1–Ru(s)": [2.12, 2.24], "H3–Ru(s)": [1.66], "O4–Ru(s)": [2.08]}, "own_bonds_Å": {"C1–H2": 1.11, "C1–O4": 1.33}, "bader_charge_e": -0.7, "bader_charges_e": {"C1": 0.4, "H2": 0.03, "H3": -0.09, "O4": -1.03}, "work_function_eV": {"the_layer_alone": 3.92, "with_it": 3.98}, "wavenumbers_cm-1": "632i 160 200 290 373 506 649 896 1123 1210 1841 2853", "to_the_nearest_spectators_Å": ["H3–H(l) 2.16", "O4–H(l) 2.29", "O4–H(l) 3.01"], "structure_Å": "C1 0.00 0.00 1.65; H2 0.12 -0.65 2.54; H3 -1.57 -0.35 1.64; O4 0.14 1.29 1.92; Ru(s) -1.43 -0.39 -0.02; Ru(s) 1.24 -0.43 -0.02; Ru(s) -0.05 1.97 -0.04; H(l) -2.76 -1.91 2.56; H(l) -2.01 1.69 2.59; H(l) 3.13 1.54 2.21"}}, "doubts": ["The barrier to getting through the layer from the gas has no estimate here, and may be what limits this step.", "Some of these results are doubtful; see the notes after them."], "notes_on_the_results": {"doubts": ["In rev-vdW-DF2 2 of 5 starts of HCO* didn't stay as they were. The lowest of those became CO* + H*, 1.00 eV below the given state, which may be short-lived."]}, "run_times": ["a search for a fragment's layers with the learned potential PET-MAD (136 atoms): 3,846 s on 16 vCPUs (AMD EPYC).", "anneals by molecular dynamics, and relaxations with a learned potential, and not DFT (88 atoms): 125 s on one shared H100.", "relaxations with a learned potential, and not DFT (88 atoms): 2 s on one shared H100.", "rev-vdW-DF2 relaxation of a slab in our DFT code, 4 runs (88 atoms): 64 to 194 s each on 16 vCPUs (AMD EPYC).", "rev-vdW-DF2 single point on a slab in our DFT code, with a search for lower electronic states, 4 runs (88 to 92 atoms): 33 to 490 s each on 16 vCPUs (AMD EPYC).", "a search for a fragment's poses with the learned potential PET-MAD (68 atoms): 86 s on 16 vCPUs (AMD EPYC).", "a search for a step's saddles with the learned potential PET-MAD, 2 runs (68 to 92 atoms): 425 to 535 s each on 16 vCPUs (AMD EPYC).", "a search for a fragment's poses among spectators with the learned potential PET-MAD (92 atoms): 291 s on 16 vCPUs (AMD EPYC).", "rev-vdW-DF2 search for a saddle and its ends in our DFT code, with the learned potential PET-MAD choosing the steps (92 atoms): 1,031 s on 16 vCPUs (Intel Xeon).", "r²SCAN+rVV10 single point on a slab in our DFT code, with a search for lower electronic states, 2 runs (88 to 92 atoms): 132 to 179 s each on 16 vCPUs (AMD EPYC, Intel Xeon).", "optB88-vdW single point on a slab in our DFT code, with a search for lower electronic states, 2 runs (88 to 92 atoms): 106 to 147 s each on 16 vCPUs (Intel Xeon).", "RPBE single point on a slab in our DFT code, with a search for lower electronic states, 2 runs (88 to 92 atoms): 42 to 78 s each on 16 vCPUs (AMD EPYC, Intel Xeon).", "rev-vdW-DF2 force constants of an adsorbate by finite differences in our DFT code (92 atoms): 357 s on 16 vCPUs (AMD EPYC)."]}